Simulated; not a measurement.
{"formula": "VMnAl", "space_group": "P4/nmm", "property": "orbital make-up of the electronic states", "method": {"name": "r²SCAN, with Löwdin's projections of the states", "program": "our DFT code", "known_error": "In our tests on 61 crystals, our DFT code and VASP agreed within 0.05 eV on a centre and 1 point on a share nine times in ten, but another choice of orbitals often changes a share by 10 to 60% of itself, and typically moves a centre by 0.1 eV, or by 0.3 for an early metal's d and 0.7 for a metal's p."}, "notes": ["Our DFT code projects the states on free atoms' orbitals, made orthogonal by Löwdin's method, and our own script averages over energy, so counts and shares are approximate.", "A shell's centre is the mean energy of the middle 80% of its filled states, over all its element's atoms, and its marks are the means around their 10% and 90% points. Its count includes its share of the bonds, so a formally empty shell has one too.", "Energies are from the Fermi level, and states are counted down to −12 eV, or −17 for V 3d and Al 3p. A shell may have gaps between its marks, so its centre is a mean and needn't be a level. Weight in a distant band can pull a mark far out, and the centre too.", "Densities of states are of both spins, and are converged to about 5%, except beside narrow peaks and in dips. Those at the Fermi level are averaged over about 0.1 eV, so beside a steep edge they take in its tail.", "The rest of the states lies in shells that aren't named, such as most elements' outer s, or in no orbital, as between the atoms. Most metals' empty p shells aren't projected on, so their neighbours' counts and shares take in part of that weight.", "The remaining notes are on the crystal's structure and ground state.", "r²SCAN can give a metal moments that are too large, or that the real one lacks, and can choose the wrong order.", "r²SCAN's large moments on V made several metals' volumes over 5% too large in our tests."], "caution": "The crystal's structure or ground state is in some doubt; see the notes after the results.", "structure": {"origin_choice": 2, "cell": {"a": 3.096, "c": 8.715}, "sites": [["V", "2c", 0.25, 0.25, 0.0892], ["Mn", "2c", 0.25, 0.25, 0.7589], ["Al", "2c", 0.25, 0.25, 0.4068]], "relaxed_in": "r²SCAN", "starting_structure": "a calculated one from the Open Quantum Materials Database"}, "values": {"filled_shells": {"V 3d": {"electrons_per_atom": 3.9, "centre_eV": -1.47, "lower_mark_eV": -3.2, "upper_mark_eV": -0.4}, "Mn 3d": {"electrons_per_atom": 5.8, "centre_eV": -2.45, "lower_mark_eV": -3.9, "upper_mark_eV": -0.8}, "Al 3p": {"electrons_per_atom": 2.4, "centre_eV": -3.97, "lower_mark_eV": -8.0, "upper_mark_eV": -0.9}}, "states_at_the_fermi_level_per_eV_per_atom": 0.6, "mean_states_per_eV_per_atom_in_ranges_from_the_fermi_level": {"−1.5 to 0 eV": 0.99, "−0.3 to 0 eV": 0.78, "0 to 0.3 eV": 0.46, "0 to 1.5 eV": 0.49}, "shares_at_the_fermi_level_percent": {"V 3d": 39, "Mn 3d": 33, "Al 3p": 13, "the rest": 15}, "states_at_the_fermi_level_per_eV_per_atom_of_its_element": {"V 3d": 0.7, "Mn 3d": 0.59, "Al 3p": 0.24}}, "ground_state": {"method": "r²SCAN", "program": "our DFT code", "energy_above_hull_meV_per_atom": 135, "magnetic_order": "antiferromagnetic"}, "notes_on_the_results": {"notes": ["Within 1.5 eV of the Fermi level the density of states, per eV and atom and averaged over about 0.1 eV, is highest (1.32) at −0.75 eV. It stays above half of that from −1.68 to −0.03 eV, which reaches beyond those 1.5 eV. Within 1.5 eV of the Fermi level it is lowest (0.35) at +0.85 eV.", "The remaining notes are on the crystal's structure and ground state.", "Another structure of this formula, one from OQMD in space group I4mm, lies 104 meV per atom below the crystal."]}, "run_times": {"this_property": ["Our DFT code, r²SCAN single point with density of states (6 atoms, 484 k-points, 3,528-point k-mesh for the density of states, spin-polarised): 24 s on 16 vCPUs (AMD EPYC)."]}}